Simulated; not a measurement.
{"formula": "Sb(SeO3)F", "space_group": "P2_1/m", "property": "refractive index and optical absorption", "method": {"name": "r²SCAN+rVV10 by independent particles, moved to HSE06's gap, without excitons, local fields, phonons or spin–orbit coupling", "program": "dft", "known_error": "In our tests on 54 crystals with direct gaps over 1.2 eV, it missed the refractive index measured below the gap by 3% on average, while Abbe numbers were about a quarter too high, and absorption near the edge was often only half the measured."}, "notes": ["Local fields would lower the index and the absorption most for light polarised perpendicular to its chains. If p, d or f levels of Sb form a band edge, spin–orbit coupling mixes them, which can brighten a weak or forbidden transition, though not one that parity forbids, and can shrink the spread between polarisations.", "Coordinates of k are in the reciprocal axes of the conventional cell.", "The remaining notes are on the crystal's structure and ground state.", "The gap in r²SCAN+rVV10 is typically 20 to 30% too narrow, by our tests."], "caution": "Some of these results are doubtful; see the notes after them.", "structure": {"cell": {"a": 4.439, "b": 6.844, "c": 6.535, "beta": 100.81}, "sites": [["Sb", "2e", 0.152, 0.25, 0.3465], ["Se", "2e", 0.8163, 0.25, 0.8412], ["O", "2e", 0.1451, 0.25, 0.0339], ["O", "4f", 0.0944, 0.5665, 0.3112], ["F", "2e", 0.7015, 0.25, 0.2707]], "relaxed_in": "r²SCAN+rVV10", "starting_structure": "a calculated one, made by putting other elements into a structure from the Materials Project or the Crystallography Open Database and relaxing it with the learned potential PET-OMat"}, "values": {"refractive_index_at_long_wavelengths": 1.92, "electronic_permittivity": 3.67, "refractive_index_at_589_nm": 1.97, "refractive_index_at_589_nm_by_polarisation": {"along a": 1.82, "perpendicular to the ab plane": 1.98, "along b": 2.09}, "birefringence_at_long_wavelengths": 0.236, "birefringence_at_589_nm": 0.263, "abbe_number": 26, "onset_of_direct_absorption_at_1_per_μm_eV": 4.98, "onset_above_band_gap_eV": 0.16, "onset_of_direct_absorption_at_10_per_μm_eV": 5.14, "direct_absorption_at_589_nm_per_μm": 0, "efficiency_of_an_ideal_solar_cell_0.5_μm_thick_by_direct_absorption_percent": 0.0}, "ground_state": {"method": "r²SCAN+rVV10", "program": "dft", "energy_above_hull_meV_per_atom": 45, "magnetic_order": "none"}, "notes_on_the_results": {"notes": ["Every transition is moved up by 0.83 eV, which makes the least direct gap 4.97 eV, as in HSE06. The band gap in HSE06 is 4.81 eV, and without phonons nothing is absorbed between the two.", "The transition across r²SCAN+rVV10's least direct gap, at a point near k = (0.48, 0.42, −0.47), is weak: its Kane energy 2|p|²/m is 0.92 eV, as a mean over polarisations. The first transition at that point whose mean Kane energy is 1 eV or more lies 0.12 eV higher.", "Some polarisation reaches 1 per μm at 4.97 eV, and at 5.12 eV all of them do, a spread of 0.15 eV. The first polarisation lies along b and the last at 46° from c, 90° apart.", "Up to 12 eV, the mean ε₂, smoothed, has a peak of 5.0 at 6.6 eV.", "Spin–orbit coupling, which is left out, narrows the least direct gap by 0.06 eV, and may move the onsets by as much.", "The onsets share the error of HSE06's gap. In our tests on crystals other than halides to which it gave 4 to 6 eV, HSE06 missed 14 measured band gaps by 0.4 eV on average, nearly always too narrow, and 28 edges of absorption by as much, either way."]}, "run_times": {"this_property": ["HSE06 single point with band energies (12 atoms, 36 k-points, bands at 11 k-points): 20 s on 16 vCPUs (AMD EPYC).", "r²SCAN+rVV10 single point with independent-particle optics, 2 runs (12 atoms, 84 k-points): 23 s (1 k-point for the optics, 23 empty bands) and 7.4 min (41 empty bands) on 4 vCPUs (AMD EPYC).", "Together these used 36 vCPU-minutes."]}}